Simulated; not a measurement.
{"formula": "Rb3Ce3ThSe8", "space_group": "R-3m", "property": "magnetic ground state among collinear orders", "method": {"name": "r²SCAN+rVV10", "program": "dft", "known_error": "On compounds of Ce, Yb and the actinides in our tests, it told rightly whether a magnet has a net moment or is an antiferromagnet in 29 of 41, and gave moments to 30 of 43 that have no magnetic order. Its competing phases and elements may have used any of our builds. Put on one zero, their energies agreed within 0.13 meV per atom in nine of ten, but about one magnetic run in fifty ended in another state."}, "notes": ["The moments are spins alone, and a site's is that within a sphere whose radius is about 0.4 of its atom's shortest bond.", "The values with spin–orbit coupling rest on a further run, with no atom moved and the spins started along c. All the others leave it out. A small change in Ce's spin doesn't show that the coupling matters little.", "r²SCAN leaves the 4f electron of trivalent Ce at the Fermi level, which can make an insulator a metal. A partly filled 4f shell has several states in r²SCAN, and a calculation can end in one that is up to 0.1 eV per atom above the lowest.", "The moment on Ce is the spin alone, without the orbital moment, which opposes the spin and is usually larger."], "caution": "Some of these results are doubtful; see the notes after them.", "structure": {"cell": {"a": 8.718, "c": 23.907}, "sites": [["Rb", "9d", 0.5, 0, 0.5], ["Ce", "9e", 0.5, 0, 0], ["Th", "3a", 0, 0, 0], ["Se", "6c", 0, 0, 0.2662], ["Se", "18h", 0.1631, 0.8369, 0.0659]], "relaxed_in": "r²SCAN+rVV10", "starting_structure": "a calculated one from the Alexandria database"}, "values": {"magnetic_order": "ferrimagnetic", "kind_of_order_is_decided_in_this_method": false, "net_moment_μB_per_formula_unit": 1.0, "magnetisation_T": 0.022, "site_moments_μB": {"Ce": [1.01, -1.01]}, "with_spin_orbit": {"sizes_of_spin_moments_μB": {"Ce": 1.0}, "net_spin_moment_μB_per_formula_unit": 0.99}, "without_it_on_the_same_k_points": {"sizes_of_spin_moments_μB": {"Ce": 1.01}, "net_spin_moment_μB_per_formula_unit": 1.0}}, "ground_state": {"method": "r²SCAN+rVV10", "program": "dft", "energy_above_hull_meV_per_atom": 22}, "notes_on_the_results": {"notes": ["The lowest orders that were compared lie within 1 meV per magnetic atom of each other, so in this method the crystal would order only below about 10 K, if at all, unless other pairs of spins couple more strongly.", "The magnetic order is undecided, since the lowest states are too close to rank with confidence. One of them has opposed spins and no net moment, and the values are for another. Spins are opposed in 2/3 of the Ce–Ce pairs at 4.36 Å.", "No state is clearly lower than this one, of those found from five collinear starts. With the full k-points, and relaxed only where that promised a gain, this state lies 0.2 meV per Ce below parallel spins. Relaxing this order promised next to no gain, so its structure is the one to which the parallel start relaxed.", "Beside the open 4f shell of trivalent Ce, the gap in r²SCAN+rVV10 usually opens at the 4f levels, and one of this size was typically a third of HSE06's in our tests."]}}